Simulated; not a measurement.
{"formula": "Y2Ru3Si", "space_group": "P6_3/mmc", "property": "plasma frequency and Fermi velocity", "method": {"name": "r²SCAN", "program": "The DFT code and BoltzTraP2 26.3.1", "known_error": "In our tests on 28 metals, its plasma frequencies missed the measured ones by 13% in the median and were mostly too high, most of all in the magnets Fe and FeSn, at 1.7 and 2.6 times the measured."}, "notes": ["BoltzTraP2 interpolated the bands from 1368 irreducible k-points. The sums over the Fermi surface are at 300 K, without spin–orbit coupling. The plasma frequency is Drude's, unscreened. All electrons are taken to have one mean free path λ, which isn't calculated. Correlations that make electrons heavier are left out.", "These are the figures of the magnetic order that is given, and can change much with that order.", "The remaining notes are on the crystal's structure and ground state.", "r²SCAN can give a metal moments that are too large, or that the real one lacks, and can choose the wrong order."], "caution": "The crystal's structure or ground state is in some doubt; see the notes after the results.", "structure": {"cell": {"a": 5.423, "c": 8.208}, "sites": [["Y", "4f", "1/3", "2/3", 0.0652], ["Ru", "6h", 0.8307, 0.6614, 0.25], ["Si", "2a", 0, 0, 0]], "relaxed_in": "r²SCAN", "starting_structure": "a calculated one from the Alexandria database"}, "values": {"plasma_frequency_eV": 3.1, "rms_fermi_velocity_1e5_m_per_s": 3.26, "resistivity_times_mean_free_path_1e-16_ohm_m2": 17.7, "lowest_plasma_frequency_eV": 3.09, "highest_plasma_frequency_eV": 3.13, "resistivity_times_mean_free_path_along_best_axis_1e-16_ohm_m2": 16.8, "resistivity_times_mean_free_path_along_worst_axis_1e-16_ohm_m2": 19.8, "spin_polarisation_of_current_percent": -27}, "ground_state": {"method": "r²SCAN", "program": "dft", "energy_above_hull_meV_per_atom": 81, "magnetic_order": "ferromagnetic", "kind_of_order_is_decided_in_this_method": false}, "notes_on_the_results": {"notes": ["The plasma frequency is 3.09 eV in the ab plane and 3.13 along c, with a root mean square of 3.10.", "The resistivity times λ is 16.8 × 10⁻¹⁶ Ω m² in the ab plane and 19.8 along c, with a harmonic mean of 17.7.", "The mean plasma frequency is 1.87 eV for the majority spin and 2.47 eV for the minority spin, which add in squares. In these sums the two spins have 0.26 and 0.35 states per eV and atom, with root-mean-square velocities of 3.02 and 3.42 × 10⁵ m/s. With one relaxation time, the current's spin polarisation is 27%, in favour of the minority spin.", "The remaining notes are on the crystal's structure and ground state.", "The magnetic order is undecided, since the lowest states are too close to rank with confidence.", "The ground state leaves out spin–orbit coupling, which is strong on Ru, and can change or remove the moments, and with them the order and any gap."]}, "run_times": {"this_property": ["r²SCAN single point with band energies, 12 runs (12 atoms, 486 k-points, spin-polarised): from 16 s (bands at 48 k-points) to 93 s (bands at 320 k-points) on 16 vCPUs (Intel Xeon), summing to 8.6 min.", "BoltzTraP2, band interpolation and Boltzmann transport, 5 runs (12 atoms, 23 bands): from 5 s (48 irreducible k-points) to 28 s (1,368 irreducible k-points) on 4 vCPUs (AMD EPYC), summing to 59 s.", "Together these used 2.4 vCPU-hours."]}}